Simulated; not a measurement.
{"formula": "UB2", "space_group": "P6/mmm", "property": "formation and cohesive energy", "units": {"formation energy": "eV per atom", "cohesive energy": "eV per atom"}, "notes": ["The measured volume is a single paper's, mostly at room temperature, and other papers' can differ from it by 1 or 2%.", "These energies are for 0 K, without zero-point motion, and without spin–orbit coupling unless their method names it.", "The starting structure is a measured one from the Crystallography Open Database, with 3 atoms in the primitive cell.", "Each ground state has the lowest of a few collinear magnetic orders, which needn't be the real crystal's.", "A method without structure_from relaxed the crystal itself. Its time sums all of its runs on this crystal, with any search of magnetic orders. A method with structure_from starts from that ground state, whose runs its time leaves out, and so does one with relaxed_again_from, which then relaxes the crystal by its own method. Runs on elements and free atoms, which many crystals share, are mostly left out too. Machines differ, so like runs' times can differ severalfold. K-points are counted before symmetry."], "calculated": {"learned potentials": [{"method": "MACE-MPA-0 (a learned potential that was trained on PBE), at its own relaxed structure and not DFT's", "program": "UPET 0.3.1; MACE 0.3.16; ASE 3.30", "values": {"formation energy": -0.587}, "vCPU_hours": 0.17, "longest_run": "The learned potentials MACE-MPA-0, PET-OMat and PET-OMATPES, relaxation in each (20 atoms): 30 s on 4 vCPUs (Intel Xeon)", "time_is_shared_with": ["PET-OMATPES", "PET-OMat"]}, {"method": "PET-OMat (a learned potential that was trained on PBE), at its own relaxed structure and not DFT's", "program": "UPET 0.3.1; MACE 0.3.16; ASE 3.30", "values": {"formation energy": -0.58}, "vCPU_hours": 0.17, "longest_run": "The learned potentials MACE-MPA-0, PET-OMat and PET-OMATPES, relaxation in each (20 atoms): 30 s on 4 vCPUs (Intel Xeon)", "time_is_shared_with": ["PET-OMATPES", "MACE-MPA-0"]}, {"method": "PET-OMATPES (a learned potential that was trained on r²SCAN), at its own relaxed structure and not DFT's", "program": "UPET 0.3.1; MACE 0.3.16; ASE 3.30", "values": {"formation energy": -0.602}, "vCPU_hours": 0.17, "longest_run": "The learned potentials MACE-MPA-0, PET-OMat and PET-OMATPES, relaxation in each (20 atoms): 30 s on 4 vCPUs (Intel Xeon)", "time_is_shared_with": ["PET-OMat", "MACE-MPA-0"]}], "the local density approximation": [{"method": "LDA", "program": "our DFT code", "notes": ["Its PAW files were made for PBE, and in tests two programs' LDA formation energies typically differed by 0.01 eV per atom, and by 0.02 in oxides."], "values": {"formation energy": -0.558}, "volume_above_measured_percent": -6.7, "magnetic_order": "none", "vCPU_hours": 0.066, "longest_run": "Our DFT code, LDA relaxation (3 atoms, 8,228 k-points, 6 steps): 17 s on 4 vCPUs (AMD EPYC)"}], "GGAs": [{"method": "AM05", "program": "VASP 6.6.1", "values": {"formation energy": -0.611}, "volume_above_measured_percent": -5.6, "magnetic_order": "none"}, {"method": "BLYP", "program": "our DFT code", "values": {"formation energy": -0.511}, "volume_above_measured_percent": 3.0, "magnetic_order": "none", "vCPU_hours": 0.082, "longest_run": "Our DFT code, BLYP relaxation (3 atoms, 7,056 k-points, 5 steps): 18 s on 4 vCPUs (AMD EPYC)"}, {"method": "PBE", "program": "VASP 6.6.1", "values": {"formation energy": -0.6}, "volume_above_measured_percent": -2.2, "magnetic_order": "none"}, {"method": "PBE", "program": "our DFT code", "values": {"formation energy": -0.587}, "volume_above_measured_percent": -2.1, "magnetic_order": "none", "vCPU_hours": 0.067, "longest_run": "Our DFT code, PBE relaxation (3 atoms, 8,228 k-points, 5 steps): 13 s on 4 vCPUs (AMD EPYC)"}, {"method": "PBEsol", "program": "our DFT code", "values": {"formation energy": -0.587}, "volume_above_measured_percent": -4.9, "magnetic_order": "none", "vCPU_hours": 0.066, "longest_run": "Our DFT code, PBEsol relaxation (3 atoms, 8,228 k-points, 5 steps): 14 s on 4 vCPUs (AMD EPYC)"}, {"method": "PBEsol", "program": "VASP 6.6.1", "values": {"formation energy": -0.601}, "volume_above_measured_percent": -4.9, "magnetic_order": "none"}, {"method": "revPBE", "program": "our DFT code", "values": {"formation energy": -0.591}, "volume_above_measured_percent": -0.9, "magnetic_order": "none", "vCPU_hours": 0.068, "longest_run": "Our DFT code, revPBE relaxation (3 atoms, 7,497 k-points, 5 steps): 12 s on 4 vCPUs (AMD EPYC)"}, {"method": "RPBE", "program": "our DFT code", "values": {"formation energy": -0.593}, "volume_above_measured_percent": -0.5, "magnetic_order": "none", "vCPU_hours": 0.068, "longest_run": "Our DFT code, RPBE relaxation (3 atoms, 7,497 k-points, 5 steps): 12 s on 4 vCPUs (AMD EPYC)"}], "GGAs with dispersion forces": [{"method": "BEEF-vdW", "program": "VASP 6.6.1", "values": {"formation energy": -0.614}, "volume_above_measured_percent": -1.6, "magnetic_order": "none"}, {"method": "optB86b-vdW", "program": "VASP 6.6.1", "values": {"formation energy": -0.607}, "volume_above_measured_percent": -2.5, "magnetic_order": "none"}, {"method": "optB88-vdW", "program": "VASP 6.6.1", "values": {"formation energy": -0.581}, "volume_above_measured_percent": -0.8, "magnetic_order": "none"}, {"method": "PBE+D3", "program": "our DFT code", "values": {"formation energy": -0.613}, "volume_above_measured_percent": -5.1, "magnetic_order": "none", "vCPU_hours": 0.076, "longest_run": "Our DFT code, PBE+D3 relaxation (3 atoms, 8,228 k-points, 5 steps): 17 s on 4 vCPUs (AMD EPYC)"}, {"method": "rev-vdW-DF2", "program": "VASP 6.6.1", "values": {"formation energy": -0.605}, "volume_above_measured_percent": -2.7, "magnetic_order": "none"}, {"method": "revPBE+D3", "program": "our DFT code", "values": {"formation energy": -0.65}, "volume_above_measured_percent": -6.5, "magnetic_order": "none", "vCPU_hours": 0.069, "longest_run": "Our DFT code, revPBE+D3 relaxation (3 atoms, 8,228 k-points, 5 steps): 16 s on 4 vCPUs (AMD EPYC)"}, {"method": "rVV10", "program": "VASP 6.6.1", "values": {"formation energy": -0.584}, "volume_above_measured_percent": 0.6, "magnetic_order": "none"}, {"method": "vdW-DF-cx", "program": "VASP 6.6.1", "values": {"formation energy": -0.616}, "volume_above_measured_percent": -3.3, "magnetic_order": "none"}, {"method": "vdW-DF2", "program": "VASP 6.6.1", "values": {"formation energy": -0.52}, "volume_above_measured_percent": 6.3, "magnetic_order": "ferromagnetic, undecided"}, {"method": "vdW-DF3-opt2", "program": "VASP 6.6.1", "values": {"formation energy": -0.606}, "volume_above_measured_percent": -3.0, "magnetic_order": "none"}, {"method": "BEEF-vdW, with its ensemble's spread", "program": "VASP 6.6.1", "relaxed_again_from": "r²SCAN", "uncertainty_of_the_calculation": {"formation energy": 0.09}, "values": {"formation energy": -0.614}}], "meta-GGAs": [{"method": "LAK", "program": "VASP 6.6.1", "values": {"formation energy": -0.611}, "volume_above_measured_percent": 1.2, "magnetic_order": "ferromagnetic", "notes_on_the_results": {"notes": ["Its formation energy is from distorted γ-U (space group Fmmm, antiferromagnetic in LAK, unlike the real metal; LAK puts this form 40 meV per atom lower than α-U) and α-rhombohedral B (space group R-3m)."]}}, {"method": "MS2", "program": "VASP 6.6.1", "values": {"formation energy": -0.531}, "volume_above_measured_percent": -5.6, "magnetic_order": "none"}, {"method": "revTPSS", "program": "VASP 6.6.1", "notes": ["In our tests this functional took one or more elements, which it isn't run on, to energies that seem too low by over 0.1 eV per atom. A compound could do the same."], "values": {"formation energy": -0.641}, "volume_above_measured_percent": -4.9, "magnetic_order": "none"}, {"method": "r²SCAN", "program": "our DFT code", "values": {"formation energy": -0.597, "cohesive energy": 6.55}, "volume_above_measured_percent": -1.2, "magnetic_order": "ferromagnetic, undecided", "vCPU_hours": 1.4, "longest_run": "Our DFT code, r²SCAN relaxation (12 atoms, 648 k-points, spin-polarised, 5 steps): 75 s on 16 vCPUs (AMD EPYC)"}, {"method": "r²SCAN", "program": "VASP 6.6.1", "values": {"formation energy": -0.62, "cohesive energy": 6.57}, "volume_above_measured_percent": -1.2, "magnetic_order": "ferromagnetic, undecided"}, {"method": "r²SCAN+D3", "program": "our DFT code", "values": {"formation energy": -0.603}, "volume_above_measured_percent": -2.7, "magnetic_order": "ferromagnetic, undecided", "vCPU_hours": 1.8, "longest_run": "Our DFT code, r²SCAN+D3 single point (12 atoms, 2,592 k-points, spin-polarised): 2.9 min on 16 vCPUs (Intel Xeon)"}, {"method": "r²SCAN+D4", "program": "our DFT code", "values": {"formation energy": -0.618}, "volume_above_measured_percent": -2.3, "magnetic_order": "ferromagnetic, undecided", "vCPU_hours": 1.2, "longest_run": "Our DFT code, r²SCAN+D4 relaxation (12 atoms, 288 k-points, spin-polarised, 7 steps): 55 s on 16 vCPUs (Intel Xeon)"}, {"method": "r²SCAN+rVV10", "program": "our DFT code", "values": {"formation energy": -0.598, "cohesive energy": 6.8}, "volume_above_measured_percent": -2.0, "magnetic_order": "ferromagnetic, undecided", "vCPU_hours": 1.1, "longest_run": "Our DFT code, r²SCAN+rVV10 relaxation (12 atoms, 288 k-points, spin-polarised, 8 steps): 59 s on 16 vCPUs (AMD EPYC)"}, {"method": "SCAN", "program": "VASP 6.6.1", "notes": ["In our first four compounds of uranium, SCAN in VASP lay unusually far from r²SCAN, by 0.6 to 0.9 eV per U and 3 to 5% in volume. We haven't checked whether that comes from the functional or from its PAW file, which was made for PBE."], "values": {"formation energy": -0.508}, "volume_above_measured_percent": -5.5, "magnetic_order": "none"}, {"method": "r²SCAN+rVV10, corrected for spin–orbit coupling", "program": "our DFT code", "structure_from": "r²SCAN+rVV10", "spin_orbit_shift_from": {"formation energy": "r²SCAN+rVV10+SOC in our DFT code"}, "values": {"formation energy": -0.628}, "vCPU_hours": 0.16, "longest_run": "Our DFT code, r²SCAN+rVV10+SOC single point with density of states (3 atoms, 5,054 k-points): 35 s on 16 vCPUs (AMD EPYC)"}, {"method": "r²SCAN, corrected for spin–orbit coupling", "program": "our DFT code", "structure_from": "r²SCAN", "spin_orbit_shift_from": {"formation energy": "r²SCAN+SOC in our DFT code"}, "values": {"formation energy": -0.626}, "vCPU_hours": 0.18, "longest_run": "Our DFT code, r²SCAN+SOC single point with density of states (3 atoms, 5,054 k-points): 41 s on 16 vCPUs (AMD EPYC)"}], "hybrid functionals": [{"method": "B3LYP", "program": "our DFT code", "notes": ["Elemental U has several states of the f electrons in B3LYP, and we haven't checked that the lowest is found. So a formation energy is less sure than usual."], "values": {"formation energy": -0.619}, "volume_above_measured_percent": 2.8, "magnetic_order": "antiferromagnetic", "vCPU_hours": 13, "longest_run": "Our DFT code, B3LYP single point (6 atoms, 400 k-points, spin-polarised): 16 min on 16 vCPUs (Intel Xeon)"}, {"method": "HSE06", "program": "our DFT code", "notes": ["Elemental U has several states of the f electrons in HSE06, and we haven't checked that the lowest is found. So a formation energy is less sure than usual."], "values": {"formation energy": -0.698}, "volume_above_measured_percent": -1.4, "magnetic_order": "antiferromagnetic", "vCPU_hours": 8.1, "longest_run": "Our DFT code, HSE06 relaxation (6 atoms, 400 k-points, spin-polarised, 6 steps): 10 min on 16 vCPUs (AMD EPYC)"}, {"method": "HSE06+D3", "program": "our DFT code", "notes": ["Elemental U has several states of the f electrons in HSE06+D3, and we haven't checked that the lowest is found. So a formation energy is less sure than usual."], "values": {"formation energy": -0.684}, "volume_above_measured_percent": -6.1, "magnetic_order": "antiferromagnetic", "vCPU_hours": 7.8, "longest_run": "Our DFT code, HSE06+D3 relaxation (6 atoms, 400 k-points, spin-polarised, 6 steps): 12 min on 16 vCPUs (AMD EPYC)"}, {"method": "PBE0", "program": "our DFT code", "notes": ["Elemental U has several states of the f electrons in PBE0, and we haven't checked that the lowest is found. So a formation energy is less sure than usual."], "values": {"formation energy": -0.716}, "volume_above_measured_percent": -1.2, "magnetic_order": "antiferromagnetic", "vCPU_hours": 14, "longest_run": "Our DFT code, PBE0 relaxation (6 atoms, 400 k-points, spin-polarised, 5 steps): 17 min on 16 vCPUs (AMD EPYC)"}, {"method": "r²SCAN0", "program": "our DFT code", "notes": ["Elemental U has several states of the f electrons in r²SCAN0, and we haven't checked that the lowest is found. So a formation energy is less sure than usual."], "values": {"formation energy": -0.787}, "volume_above_measured_percent": 0.4, "magnetic_order": "ferromagnetic, undecided", "vCPU_hours": 13, "longest_run": "Our DFT code, r²SCAN0 single point (3 atoms, 800 k-points, spin-polarised): 15 min on 16 vCPUs (Intel Xeon)"}, {"method": "r²SCANh", "program": "our DFT code", "notes": ["Elemental U has several states of the f electrons in r²SCANh, and we haven't checked that the lowest is found. So a formation energy is less sure than usual."], "values": {"formation energy": -0.653}, "volume_above_measured_percent": -1.6, "magnetic_order": "ferromagnetic, undecided", "vCPU_hours": 8.4, "longest_run": "Our DFT code, r²SCANh single point (6 atoms, 400 k-points, spin-polarised): 6.5 min on 16 vCPUs (AMD EPYC)"}, {"method": "HSE06, corrected for spin–orbit coupling", "program": "our DFT code", "structure_from": "HSE06", "spin_orbit_shift_from": {"formation energy": "r²SCAN+SOC in our DFT code"}, "notes": ["Elemental U has several states of the f electrons in HSE06, and we haven't checked that the lowest is found. So a formation energy is less sure than usual."], "values": {"formation energy": -0.731}, "vCPU_hours": 0.14, "longest_run": "Our DFT code, r²SCAN+SOC single point with density of states (6 atoms, 400 k-points, 3,200-point k-mesh for the density of states): 31 s on 16 vCPUs (AMD EPYC)"}], "the RPA": [{"method": "RPA", "program": "VASP 6.6.1", "structure_from": "r²SCAN", "magnetic_order_of_its_ground_state": "ferromagnetic, undecided", "uncertainty_of_the_calculation": {"formation energy": 0.21}, "notes": ["In our tests VASP's RPA missed the measured formation enthalpies of seven relaxed compounds of Th, U, Np and Pu by 0.20 eV per atom on average, mostly by binding them too weakly, and r²SCAN by 0.07.", "In our two tests on magnetic alloys the RPA was no surer than r²SCAN.", "The RPA's orbitals, r²SCAN's and not PBEsol's, were chosen here partly because they matched measured energies and volumes slightly better, in tests that may have included this crystal."], "values": {"formation energy": -0.63}}]}, "without_a_value": [{"methods": ["HSEsol in our DFT code"], "why": "It gave no result. The electrons did not reach self-consistency."}, {"methods": ["r²SCAN in ABINIT"], "why": "Our set-up doesn't run it."}, {"methods": ["OFR2 in VASP"], "why": "Our set-up doesn't run it."}, {"methods": ["AFQMC on cohesion, on r²SCAN in our DFT code"], "why": "Our set-up doesn't run it: This set-up of AFQMC has no energy for a free atom of U."}, {"methods": ["diffusion Monte Carlo on cohesion, on r²SCAN in our DFT code"], "why": "Our set-up doesn't run it: This tool has no energy for a free atom of U."}]}